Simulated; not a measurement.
{"formula": "C7H6FNO4", "space_group": "C2/c", "property": "band gap", "method": {"name": "HSE06, without phonons or spin–orbit coupling, but for the values that name the coupling", "program": "dft", "known_error": "In our tests on crystals of molecules or rare-gas atoms, HSE06's gap was 2 to 4.6 eV narrower than our G₀W₀'s and 3.8 narrower than one measured band gap, though 0.3 above one edge of absorption."}, "notes": ["HSE06's band edges were sought on its k-mesh, at points where the ground state's bands lie at or near their edges, and where its own levels pointed to a narrower gap. So a place that symmetry doesn't fix is usually taken from those bands, and is only rough.", "Coordinates of k are in the reciprocal axes of the conventional cell."], "values": {"band_gap_eV": 4.82, "gap_type": "indirect", "valence_top_at": "zone-boundary point k = (0, 1, 0)", "conduction_bottom_at": "near k = (0.44, 0, −0.27)", "least_direct_gap_eV": 4.88, "least_direct_gap_at": "near k = (0.49, 0, −0.24)", "band_gap_with_spin_orbit_eV": 4.82}, "structure": {"cell": {"a": 11.403, "b": 11.429, "c": 5.861, "beta": 107.17}, "sites": [["C", "4e", 0, 0.085, 0.25], ["C", "8f", 0.1006, 0.2667, 0.2355], ["C", "8f", 0.1033, 0.1456, 0.2366], ["C", "8f", 0.2154, 0.0799, 0.2308], ["H", "4e", 0, -0.0099, 0.25], ["H", "4e", 0, 0.4158, 0.25], ["H", "8f", 0.1147, 0.3986, 0.7604], ["H", "8f", 0.1765, 0.3213, 0.2253], ["O", "8f", 0.1915, 0.3513, 0.7619], ["O", "8f", 0.2163, 0.0266, 0.7229], ["N", "4e", 0, 0.3227, 0.25], ["F", "4e", 0, 0.547, 0.25]], "relaxed_in": "r²SCAN+rVV10", "starting_structure": "a measured one from the Crystallography Open Database"}, "ground_state": {"method": "r²SCAN+rVV10", "program": "dft", "energy_above_hull_meV_per_atom": 161, "band_gap_eV": 3.54, "magnetic_order": "none"}, "notes_on_the_results": {"notes": ["Spin–orbit coupling doesn't change the gap in r²SCAN on this structure, and so is taken not to change HSE06's.", "The remaining notes are on the crystal's structure and ground state.", "Its volume ends 6% smaller than in the measured structure from which it began. The calculation leaves out thermal and zero-point expansion."]}, "run_times": {"this_property": ["HSE06 single point with band energies (38 atoms, 18 k-points, bands at 6 k-points): 18 s on 16 vCPUs (Intel Xeon).", "r²SCAN single point (38 atoms, 30 k-points): 12 s on 4 vCPUs (Intel Xeon).", "r²SCAN single point (38 atoms, 120 k-points): 10 s on 16 vCPUs (Intel Xeon).", "r²SCAN single point with band energies, 2 runs (38 atoms, 30 k-points): 5 s (bands at 16 k-points) and 9 s (bands at 65 k-points) on 16 vCPUs (AMD EPYC).", "r²SCAN+SOC single point with band energies (38 atoms, 30 k-points, with a search for the band edges over many further k-points): 22 s on 16 vCPUs (AMD EPYC).", "Together these used 18 vCPU-minutes.", "Of these, the runs added for a study of the band edges with spin–orbit coupling (methods run: r²SCAN, r²SCAN+SOC) used 13 vCPU-minutes.", "A calculation may also rest on runs that weren't added for it."]}}